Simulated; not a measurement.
{"formula": "Li3N", "space_group": "P6/mmm", "property": "the gap in a hybrid whose share of exact exchange follows the crystal's screening", "method": {"name": "a dielectric-dependent hybrid, starting from the crystal as relaxed in r²SCAN", "program": "dft", "run_in": "DD-r²SCANH", "in_general": "DD-r²SCANH is r²SCAN with a share 1/ε∞ of exact exchange at every range. Elements beyond Ni bring spin–orbit coupling, except beside some lanthanides. Zero-point motion, narrowing wide gaps by up to 1 eV, is omitted. Allowing for both, over 39 solids (Riemelmoser et al., 2026, Nat. Commun. 17, 8323) its mean error was 0.1 eV for gaps under 4.5 eV and 0.4 above. HSE06 rivals it only below 2 eV. The DFT code gives the permittivity and the levels, and our own scripts find the band edges among them.", "caveats": ["This hybrid has no fitted number, but its authors chose r²SCAN as its base by agreement with measured band gaps, and this crystal may have been among those compared."]}, "notes": ["The DFT code calculated the crystal as relaxed in r²SCAN, with no atom moved, in the dielectric-dependent hybrid DD-r²SCANH, which here is r²SCAN with 19.6% exact exchange at every range."], "structure": {"cell": {"a": 3.61, "c": 3.856}, "sites": [["Li", "1a", 0, 0, 0], ["Li", "2d", "1/3", "2/3", 0.5], ["N", "1b", 0, 0, 0.5]], "relaxed_in": "r²SCAN", "starting_structure": "a measured one from the Crystallography Open Database"}, "values": {"band_gap_by_DD-r²SCANH_in_eV": 2.62, "excess_of_the_least_direct_gap_over_the_band_gap_by_DD-r²SCANH_in_eV": 0.21, "electronic_permittivity_by_r²SCAN": 5.11}, "notes_on_the_results": {"notes": ["That share is the inverse of the electronic permittivity, which by perturbation theory in r²SCAN is 5.11, the mean of the principal values 4.95, 5.20 and 5.20.", "Band gap in DD-r²SCANH, without spin–orbit coupling: 2.62 eV, indirect, from A to Γ. The least direct gap is 2.83 eV, at Γ."]}, "run_times": {"this_calculation": ["r²SCAN DFPT permittivity and Born charges with their ground state (4 atoms, 448 k-points, 8×8×8 k-mesh for the field's response in a reduced basis): 33 s on 4 vCPUs (Intel Xeon).", "r²SCAN-based global hybrid single point with band energies (4 atoms, 448 k-points, bands at 4 k-points): 8 s on 16 vCPUs (AMD EPYC).", "Together these used 4.3 vCPU-minutes."]}}